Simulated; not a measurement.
{"property": "capture of carriers at a defect's level", "host": "monoclinic HfO₂", "formula": "HfO2", "space_group": "P2_1/c", "defect": "In on a site of Hf next to Si on a site of Hf", "symbol": "In_Hf–Si_Hf", "level": "(+2/+1)", "series": ["Capture at the levels of In_Hf–Si_Hf in monoclinic HfO₂", "Capture at the (+2/+1) level of In_Hf in monoclinic HfO₂, alone and with a neighbouring defect", "Capture at the (+2/+1) level of Si_Hf in monoclinic HfO₂, alone and with a neighbouring defect"], "method": "Every value is calculated by DFT, and not measured, in our plane-wave PAW DFT code. Each is under its method's name: the screened hybrid HSE06; DD-r²SCAN, which is r²SCAN with a share of 1/ε∞ = 0.22 of unscreened exact exchange; the middle-range hybrid HISS; or plain r²SCAN, whose gap is too narrow. The cell has 144 sites, on r²SCAN's lattice, with one mean-value k-point and smooth cutoffs centred on 510 eV (HSE06 and HISS) and 540 eV (DD-r²SCAN and r²SCAN). Each charge's start came from a search of many sites, shapes and spins in r²SCAN and HSE06, on an earlier build. HSE06 relaxed those starts. To find two states that a downhill path joins, one charge's structure is then given the other charge and relaxed. Each method relaxed both states at those spins, and followed each along the line through the minima, with closed shells kept unpolarised. Lower electronic states were searched for at both minima's structures, and not at the other points. The points take a looser SCF tolerance than the default, which moved a test's energy by under 0.2 meV. Where the carrier leaves its orbital on the defect, the difference of the two curves is extended as a straight line. Levels have Kumagai and Oba's correction (Phys. Rev. B 89, 195205), and count from that method's own band edges. The ions beyond the cell are added, as a second vibration that a point charge displaces, to the relaxation energies, Huang–Rhys factors, light, barriers and cross-sections. Cross-sections follow Alkauskas, Yan and Van de Walle (Phys. Rev. B 90, 075202), on each method's anharmonic curves. All take HSE06's electron–phonon coupling with the bands within 26 meV of the edge, uncorrected for the cell's charge, and a point charge's Sommerfeld factor at HSE06's harmonic mean mass. That analysis is by our own code. There is no spin–orbit coupling, dispersion term, vibrational entropy or narrowing of the gap by vibrations.", "lab_check": {"result": "This kind missed most of the marks that were set before it was compared with measurements. Only its levels passed. The figures are HSE06's, mostly for Si, Ge and GaN, and no gate oxide or silicon nitride was checked.", "levels": "Passed in HSE06 and DD-r²SCAN, and missed in the other two. 55 of 57 were found, and missed by 0.13 eV on average (10% of the gap), and by up to 0.67. DD-r²SCAN's missed by 0.13, HISS's by 0.18 and r²SCAN's by 0.28. Differences within a host missed by 0.14 eV, which is 90% of their mean size, though those over 0.2 eV had the right sign in 93% of pairs. The only three in oxides (Ga₂O₃ and ZnO) were all about 0.4 eV too shallow (34 to 71% of their depth). HSE06's gaps of GaN and AlN are 8% too narrow, and the other hybrids' 5 to 16% too wide. Oxides' gaps may be further off.", "relaxation_energies": "Missed. 20 were too large by 0.17 eV on average (53% of the measured mean), as an offset and not a factor, and the other hybrids' were larger still. In GaN about 0.07 eV of that comes from how the measured ones are defined. Changes within a host were good to 28%, and those over 0.1 eV had the right sign in 96% of pairs. Ten phonon energies were 37% too low, largely as they leave out the ions beyond the cell.", "light": "Missed. All 16 energies were too low, by 0.45 eV on average (17%; DD-r²SCAN's missed by 12% and HISS's by 11%) and by up to 1.3 in ZnO, though changes over 0.2 eV within a host all had the right sign. Ten widths in GaN were within 11% on average, but their order was unreliable.", "cross_sections": "Missed badly. 30 of 44 got a value. The 16 that release under three times their relaxation energy were off by a median factor of 10, and by up to 10⁵. The other 14 were off by a median factor of about 6,000, and by up to 10¹⁰ or more, nearly all too low, as were all 7 at attractive centres.", "barriers": "Missed. The cross-sections' own had a value for only 11, which missed by 0.02 eV on average, or as much as their size. Of the 16 classical barriers on the curves, 8 were under 0.1 eV, and the rest were 0.12 to 2.3 eV. So a high barrier or a small cross-section here doesn't show that the real capture is slow."}, "known_error": "A random sample, of 69 levels of 25 defects, was repeated in HSE06 in a cell about twice as large, at one k-point. In gaps over 2 eV the levels moved by 0.3% of the gap on average, the relaxation energies by 1.5% of their mean and the barriers by 5% of theirs. In narrower gaps those were 1.3%, 7% and 27%, the last mostly in a few cases. Cross-sections typically moved under twofold, but at worst by over 10⁵ (in Ge). By the later, fuller set of those repeats, about one in nine distances between the minima, and one in seven Huang–Rhys factors, moved by 10% or more. Searching 26 crossings in all coordinates changed their barriers by about 20% of their mean, and lowered 5 by over 0.1 eV. In a small cell, VASP's HSE06 repeated 172 sums of the two relaxation energies to 0.3% of their mean in the wider gaps, and to 0.5% in the narrower. In one more it ended in another electronic state, and was 55% higher. A barrier that rests on an extended curve is rough. Searching 61 defects again, with three times the random moves, found a lower state at 7 of their 183 stable charges (4%).", "definitions": "Q is the mass-weighted distance along the straight line from the higher charge's minimum (x = 0) to the lower's (x = 1). A charge's relaxation energy is its energy at the other's structure above its own minimum. Its phonon energy is from the cell's curvature along Q about that minimum, and its Huang–Rhys factor counts the phonons in its relaxation. A barrier on the curves is the least classical energy at which the two states meet, with the carrier at its band's edge. Tunnelling or a crossing off the line can make a real activation energy far lower, and a repulsive centre's field adds to it. Marcus's is (released − λ)²/4λ, for the mean relaxation energy λ, where the two are within twofold. A capture is inverted if it releases more than the final charge's relaxation energy. Light's energies are vertical ones, between the level and that band's edge. They're given where they lie in the gap and both charges keep the carrier on the defect, and don't show that it glows. A width is at half height, for a Gaussian. It takes one vibration along the line for all those in the cell, and so is narrower than they would give wherever soft and stiff ones both take part. A cross-section is for direct capture by many phonons alone, into one final structure, and is the coefficient over √(3kT/m), with the density-of-states mass. It leaves out capture through excited or hydrogen-like states, other vibrations, Auger capture and light, so a real one can be far larger. The carrier is taken to be in its band, though many oxides trap holes by themselves. A host's atom between the sites, with an empty site beside it, has sometimes just swung aside by about 1 Å, with its bonds whole. A small v is a vacancy.", "notes_with_values_in_HSE06_unless_they_name_another_method": ["In this host HSE06 traps a hole with no defect, about 0.11 eV from its band's edge. So a defect binds one only by as much as its level is deeper than that.", "Some of these results are doubtful; see the notes after them."], "band_gap_eV": {"HSE06": 5.72, "DD-r²SCAN": 6.58, "HISS": 6.58, "r²SCAN": 4.59}, "level_above_valence_band_eV": {"HSE06": 0.23, "DD-r²SCAN": 0.71, "HISS": 0.72}, "distance_between_the_minima_u½Å": {"HSE06": 2.9, "DD-r²SCAN": 2.76, "HISS": 2.85}, "longest_move_of_an_atom_Å": {"HSE06": 0.19, "DD-r²SCAN": 0.23, "HISS": 0.24}, "part_of_each_relaxation_energy_from_ions_beyond_the_cell_eV": 0.28, "states": [{"charge": 2, "net_spin_μB": 3, "structure_in_HSE06": "One In lies on a 7-fold site of Hf, with 6 O at 2.09 to 2.28 Å. One Si lies 0.59 Å from a 7-fold site of Hf, with 5 O at 1.64 to 1.84 Å. Those two atoms are 4.21 Å apart.", "relaxation_is_a_rough_one_from_an_extended_curve_in": "HSE06 and DD-r²SCAN", "relaxation_energy_eV": {"HSE06": 0.85, "DD-r²SCAN": 1.0, "HISS": 1.12}, "phonon_energy_meV": {"HSE06": 25, "DD-r²SCAN": 28, "HISS": 29}, "Huang_Rhys_factor": {"HSE06": 26.0, "DD-r²SCAN": 29.0, "HISS": 32.0}}, {"charge": 1, "net_spin_μB": 2, "structure_in_HSE06": "One In lies on a 7-fold site of Hf, with 6 O at 2.09 to 2.29 Å. One Si lies 0.47 Å from a 7-fold site of Hf, with 5 O at 1.66 to 1.84 Å. Those two atoms are 4.13 Å apart.", "relaxation_energy_eV": {"HSE06": 1.06, "DD-r²SCAN": 1.13, "HISS": 1.24}, "phonon_energy_meV": {"HSE06": 29, "DD-r²SCAN": 32, "HISS": 33}, "Huang_Rhys_factor": {"HSE06": 30.0, "DD-r²SCAN": 30.0, "HISS": 33.0}}], "electron_capture": {"reaction": "In_Hf–Si_Hf(+2) + e⁻ → In_Hf–Si_Hf(+1)", "centre": "attractive", "energy_released_eV": {"HSE06": 5.49, "DD-r²SCAN": 5.87, "HISS": 5.86}, "barrier_rests_on_an_extended_curve_in": "HSE06, DD-r²SCAN and HISS", "barrier_on_the_curves_eV": {"HSE06": "over 2.5", "DD-r²SCAN": "over 2.5", "HISS": "over 2.5"}, "Marcus's_barrier_eV": {"HSE06": "over 2.5", "DD-r²SCAN": "over 2.5", "HISS": "over 2.5"}, "emitted_light_eV": {"HSE06": 4.43, "DD-r²SCAN": 4.73, "HISS": 4.61}, "its_width_at_0_K_eV": {"HSE06": 0.49, "DD-r²SCAN": 0.52, "HISS": 0.54}, "doubts_on_the_cross_section": "In HSE06 the capture releases over three times its relaxation energy, where one vibration gives far too little, and other routes usually take over. An attractive centre often captures much faster through its hydrogen-like states.", "direct_multiphonon_cross_section_at_300_K_cm²": {"HSE06": "under 1e-24", "DD-r²SCAN": "under 1e-24", "HISS": "under 1e-24"}, "in_HSE06": {"coupling_eV_per_u½Å": 0.014, "coupling_taken_at": "In_Hf–Si_Hf(+2)", "Sommerfeld_factor_at_300_K": 21.0}}, "hole_capture": {"reaction": "In_Hf–Si_Hf(+1) + h⁺ → In_Hf–Si_Hf(+2)", "centre": "repulsive", "energy_released_eV": {"HSE06": 0.23, "DD-r²SCAN": 0.71, "HISS": 0.72}, "barrier_rests_on_an_extended_curve_in": "DD-r²SCAN", "barrier_on_the_curves_eV": {"DD-r²SCAN": 0.02, "HISS": 0.04}, "Marcus's_barrier_eV": {"HSE06": 0.14, "DD-r²SCAN": 0.03, "HISS": 0.04}, "absorbed_light_that_frees_the_carrier_eV": {"HSE06": 1.29, "DD-r²SCAN": 1.85, "HISS": 1.96}, "direct_multiphonon_cross_section_at_300_K_cm²": {"HSE06": 2.8e-19, "DD-r²SCAN": 1.9e-17, "HISS": 9.9e-18}, "its_range_among_the_hybrids_in_decades": 1.8, "in_HSE06": {"coupling_eV_per_u½Å": 0.032, "coupling_taken_at": "In_Hf–Si_Hf(+2)", "Sommerfeld_factor_at_300_K": 0.0014, "coefficient_at_300_K_cm³_per_s": 1.9e-12, "cross_section_cm²": {"150 K": 3.7e-21, "450 K": 2.1e-18}, "its_activation_energy_near_300_K_eV": 0.14}}, "agreement_between_methods": {"the_level_lies": {"in the gap's lower half": "HSE06, DD-r²SCAN and HISS"}, "the_lower_barrier_on_the_curves_is": {"the hole's": "HSE06, DD-r²SCAN and HISS"}, "the_electron's_capture_is": {"inverted": "HSE06, DD-r²SCAN and HISS"}, "the_hole's_capture_is": {"not inverted": "HSE06, DD-r²SCAN and HISS"}, "range_of_λ_among_the_hybrids_as_percent_of_its_mean": 21}, "atoms_in_HSE06": {"orbital_that_takes_the_carrier": "By Löwdin's projections at x = 0.5 and one k-point, which can make like atoms differ, it has 35% on O2 (mostly p), 29% on O5 (mostly p) and 10% on O12 (mostly p), and 5% on the half of the atoms that is furthest from the defect.", "bonds_and_near_distances_that_change_most_Å_from_+2_to_+1": ["O2–O5 2.23 → 2.46", "Hf2–O2 2.397 → 2.213", "Hf1–O5 2.233 → 2.110", "Hf3–O5 2.224 → 2.114", "Hf3–O13 2.195 → 2.283", "O4–Si1 1.760 → 1.839", "Hf4–O12 2.164 → 2.104"], "columns": "atom | place at x = 0, in Å from the defect's middle | move to x = 1, in Å | moments at x = 0 and 1, in μB | Bader charges likewise", "nearest_atoms": ["In1 | -1.42 1.53 0.30 | 0.00 0.01 0.00 | 0.01 0.01 | 2.03 2.02", "Si1 | 1.42 -1.53 -0.30 | 0.01 0.14 -0.03 | 0.01 0.01 | 3.30 3.29", "O1 | -0.06 -2.23 -0.46 | 0.00 0.11 0.05 | 0.02 0.01 | -1.52 -1.52", "O2 | 1.01 -0.07 0.50 | 0.14 0.11 0.08 | 0.73 0.49 | -1.03 -1.18", "O3 | 2.53 -2.41 -1.29 | 0.00 0.01 0.00 | 0.00 0.00 | -1.54 -1.53", "O4 | 2.17 -2.29 1.10 | 0.03 0.03 0.00 | 0.02 0.00 | -1.52 -1.51", "O5 | 0.96 -0.42 -1.69 | 0.00 -0.04 -0.13 | 0.43 0.02 | -1.19 -1.47", "O6 | -1.94 0.07 -1.11 | 0.00 0.02 -0.01 | 0.00 0.00 | -1.37 -1.37", "O7 | -0.45 2.29 2.00 | 0.01 0.00 0.00 | 0.04 0.05 | -1.32 -1.32", "O8 | 0.04 2.88 -0.58 | -0.01 0.01 0.01 | 0.69 0.70 | -0.88 -0.88", "O9 | -2.93 2.74 1.32 | 0.00 0.00 -0.01 | 0.00 0.00 | -1.39 -1.39", "O10 | -2.42 0.01 1.52 | 0.00 0.00 0.00 | 0.00 0.00 | -1.38 -1.39", "O11 | -2.44 2.69 -1.37 | 0.00 0.01 -0.01 | 0.00 0.00 | -1.39 -1.39", "O12 | 2.88 0.22 1.61 | 0.05 0.02 0.06 | 0.61 0.42 | -0.96 -1.09", "Hf1 | -0.93 -1.44 -2.31 | 0.07 0.03 0.00 | 0.00 0.00 | 2.78 2.78", "Hf2 | 1.21 1.23 2.51 | 0.01 -0.06 -0.02 | 0.01 0.00 | 2.78 2.78", "Hf3 | 2.12 1.19 -2.69 | -0.06 -0.06 0.02 | 0.00 0.00 | 2.79 2.78", "Hf4 | 3.39 -1.43 2.92 | 0.00 0.02 -0.02 | 0.01 0.01 | 2.78 2.77", "O13 | 3.11 2.70 -3.94 | 0.00 0.01 0.00 | 0.00 0.00 | -1.41 -1.41"]}, "curves_in_HSE06": {"columns": "x | Q in u½Å | the cell's energy in eV above its own minimum, of In_Hf–Si_Hf(+2) | of In_Hf–Si_Hf(+1). Brackets mark a point that the curve leaves out, as one charge's electrons are changing their state there or before it, and a dash one that wasn't obtained.", "points": ["-1.90 | -5.50 | 2.604 | –", "-1.41 | -4.08 | 1.406 | –", "-0.94 | -2.71 | 0.609 | –", "-0.47 | -1.36 | 0.151 | (1.461)", "0.00 | 0.00 | 0.000 | 0.779", "0.25 | 0.72 | 0.039 | 0.453", "0.50 | 1.45 | 0.153 | 0.206", "0.75 | 2.17 | 0.326 | 0.053", "1.00 | 2.90 | (0.431) | 0.000", "1.41 | 4.08 | (0.569) | 0.148", "1.82 | 5.27 | (1.004) | 0.609", "2.23 | 6.47 | (1.772) | 1.409", "2.66 | 7.70 | (2.938) | 2.611"]}, "host_crystal": {"primitive_cell_Å": ["5.1136 0.0000 -0.0068", "0.0000 5.1816 0.0000", "-0.8647 0.0000 5.2237"], "supercell_matrix": [[-1, 2, -1], [1, 2, 1], [2, -1, -1]], "nearest_image_Å": 12.4, "means_over_directions_in_r²SCAN": {"optical_permittivity": 4.55, "static_permittivity": 17.6, "mean_longitudinal_optical_phonon_meV": 83}, "masses_of_one_band_and_valley_in_HSE06": {"electron": {"density_of_states": 1.6, "harmonic_mean": 1.3}, "hole": {"density_of_states": 3.1, "harmonic_mean": 2.7}}}, "notes_on_the_results": {"notes_with_values_in_HSE06_unless_they_name_another_method": ["The search for starts, in HSE06 or r²SCAN, met a state well under its own lowest In_Hf–Si_Hf(+2), at this charge or another, in which the host had rearranged further or another defect had formed. That state wasn't taken as a start.", "The search for starts, in HSE06 or r²SCAN, met a state well under its own lowest In_Hf–Si_Hf(+1), at this charge or another, in which the host had rearranged further or another defect had formed. That state wasn't taken as a start.", "In DD-r²SCAN and HISS a second electron changes its orbital between the two states, so a real capture probably passes through an excited state.", "In r²SCAN a carrier spread over the cell on relaxing, so there are no values.", "With no defect, this host traps two holes in HSE06 as an O–O bond, and this level is little deeper than that, if at all. "]}, "run_times": ["HSE06 relaxation and search for lower electronic states in our DFT code, 3 runs (144 atoms): 42 to 55 s each on one H100.", "HSE06 in our DFT code: both charges' relaxations, the points of both curves, and the searches for lower electronic states (144 atoms): 350 s on one H100.", "HSE06 relaxation of the perfect supercell, and band edges in the primitive cell, in our DFT code (144 atoms): 19 s on one H200.", "HSE06 electron–phonon couplings with the band edges in our DFT code (144 atoms): 129 s on one H100.", "DD-r²SCAN in our DFT code: both charges' relaxations, the points of both curves, and the searches for lower electronic states (144 atoms): 448 s on one H100.", "DD-r²SCAN relaxation of the perfect supercell, and band edges in the primitive cell, in our DFT code (144 atoms): 17 s on one H200.", "HISS in our DFT code: both charges' relaxations, the points of both curves, and the searches for lower electronic states (144 atoms): 420 s on one H100.", "HISS relaxation of the perfect supercell, and band edges in the primitive cell, in our DFT code (144 atoms): 49 s on one H200.", "r²SCAN in our DFT code: both charges' relaxations, the points of both curves, and the searches for lower electronic states (144 atoms): 2,345 s on 32 vCPUs (Intel Xeon 6975P-C).", "r²SCAN relaxation of the perfect supercell, and band edges in the primitive cell, in our DFT code (144 atoms): 20 s on 32 vCPUs (AMD EPYC)."]}